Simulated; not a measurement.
{"formula": "K2SbO2(PO4)", "space_group": "Pnma", "property": "refractive index and optical absorption", "method": {"name": "r²SCAN by independent particles, moved to HSE06's gap, without excitons, local fields, phonons or spin–orbit coupling", "program": "dft", "known_error": "In our tests on 54 crystals with direct gaps over 1.2 eV, it missed the refractive index measured below the gap by 3% on average, while Abbe numbers were about a quarter too high, and absorption near the edge was often only half the measured."}, "notes": ["If p, d or f levels of Sb form a band edge, spin–orbit coupling mixes them, which can brighten a weak or forbidden transition, though not one that parity forbids, and can shrink the spread between polarisations.", "The remaining notes are on the crystal's structure and ground state.", "The gap in r²SCAN is typically 20 to 30% too narrow, by our tests."], "values": {"refractive_index_at_long_wavelengths": 1.62, "electronic_permittivity": 2.64, "refractive_index_at_589_nm": 1.64, "refractive_index_at_589_nm_by_polarisation": {"along a": 1.64, "along b": 1.66, "along c": 1.63}, "birefringence_at_long_wavelengths": 0.03, "birefringence_at_589_nm": 0.031, "abbe_number": 56, "onset_of_direct_absorption_at_1_per_μm_eV": 5.02, "onset_above_band_gap_eV": 0.4, "onset_of_direct_absorption_at_10_per_μm_eV": 6.33, "direct_absorption_at_589_nm_per_μm": 0, "efficiency_of_an_ideal_solar_cell_0.5_μm_thick_by_direct_absorption_percent": 0.0}, "structure": {"cell": {"a": 9.422, "b": 5.909, "c": 11.027}, "sites": [["K", "4c", 0.1165, 0.25, 0.3405], ["K", "4c", 0.1724, 0.25, 0.6936], ["Sb", "4a", 0, 0, 0], ["P", "4c", 0.3046, 0.25, 0.0104], ["O", "4c", 0.0009, 0.25, 0.1177], ["O", "4c", 0.3286, 0.25, 0.1454], ["O", "4c", 0.4339, 0.25, 0.9305], ["O", "4c", 0.4659, 0.25, 0.6176], ["O", "8d", 0.2114, 0.0351, 0.9727]], "relaxed_in": "r²SCAN", "starting_structure": "a measured one from the Crystallography Open Database"}, "ground_state": {"method": "r²SCAN", "program": "dft", "energy_above_hull_meV_per_atom": 0, "magnetic_order": "none"}, "notes_on_the_results": {"notes": ["Every transition is moved up by 1.10 eV, which makes the least direct gap 4.62 eV, as in HSE06. That is also its band gap.", "The transition across r²SCAN's least direct gap, at Γ, is forbidden or nearly so: its Kane energy 2|p|²/m is under 0.01 eV. The first transition at that point whose mean Kane energy is 1 eV or more lies 1.55 eV higher.", "Direct absorption that is under 1 per μm, but can still matter in a thick piece, begins at the least direct gap of 4.62 eV.", "Some polarisation reaches 1 per μm at 4.96 eV, and each has done so by 5.41 eV. But they don't all reach it at once until 5.74 eV. By axis, it is first reached at 5.01 eV along a, 5.40 eV along b and 4.96 eV along c.", "Up to 12 eV, the mean ε₂, smoothed by 0.1 eV, has peaks of 1.1 at 6.9 eV, 0.95 at 7.7 eV, 1.2 at 8.6 eV and 3.8 at 10.7 eV.", "The onsets share the error of HSE06's gap. In our tests on crystals other than halides to which it gave 4 to 6 eV, HSE06 missed 14 measured band gaps by 0.4 eV on average, nearly always too narrow, and 28 edges of absorption by as much, either way."]}, "run_times": {"this_property": ["HSE06 single point with band energies (40 atoms, 8 k-points, bands at 4 k-points): 31 s on 16 vCPUs (AMD EPYC).", "r²SCAN single point with independent-particle optics (40 atoms, 45 k-points, 275 bands, k·p interpolation between the k-points): 52 s on 16 vCPUs (AMD EPYC).", "r²SCAN single point with independent-particle optics (40 atoms, 45 k-points, 1 k-point for the optics, 72 empty bands): 21 s on 16 vCPUs (AMD EPYC).", "Together these used 28 vCPU-minutes."]}}